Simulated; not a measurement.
{"formula": "La2RhTe", "space_group": "R-3m", "property": "plasma frequency and Fermi velocity", "method": {"name": "r²SCAN+rVV10", "program": "The DFT code and BoltzTraP2 26.3.1", "known_error": "In our tests on 28 metals, its plasma frequencies missed the measured ones by 13% in the median and were mostly too high, most of all in the magnets Fe and FeSn, at 1.7 and 2.6 times the measured."}, "notes": ["BoltzTraP2 interpolated the bands from 213 irreducible k-points. The sums over the Fermi surface are at 300 K, without spin–orbit coupling. The plasma frequency is Drude's, unscreened. All electrons are taken to have one mean free path λ, which isn't calculated. Correlations that make electrons heavier are left out."], "values": {"plasma_frequency_eV": 3.62, "rms_fermi_velocity_1e5_m_per_s": 4.98, "resistivity_times_mean_free_path_1e-16_ohm_m2": 19.2, "lowest_plasma_frequency_eV": 3.51, "highest_plasma_frequency_eV": 3.82, "resistivity_times_mean_free_path_along_best_axis_1e-16_ohm_m2": 16.1, "resistivity_times_mean_free_path_along_worst_axis_1e-16_ohm_m2": 21.2}, "structure": {"cell": {"a": 4.263, "c": 22.753}, "sites": [["La", "6c", 0, 0, 0.2632], ["Rh", "3a", 0, 0, 0], ["Te", "3b", 0, 0, 0.5]], "relaxed_in": "r²SCAN+rVV10", "starting_structure": "a calculated one from the Alexandria database"}, "ground_state": {"method": "r²SCAN+rVV10", "program": "dft", "energy_above_hull_meV_per_atom": 58, "magnetic_order": "none"}, "notes_on_the_results": {"notes": ["The plasma frequency is 3.51 eV in the ab plane and 3.82 along c, with a root mean square of 3.62. On their own k-mesh, these sums have 0.60 states per eV and atom at the Fermi level.", "The resistivity times λ is 21.2 × 10⁻¹⁶ Ω m² in the ab plane and 16.1 along c, with a harmonic mean of 19.2."]}, "run_times": {"this_property": ["r²SCAN+rVV10 single point with band energies, 2 runs (4 atoms, 400 k-points): 11 s (bands at 80 k-points) and 15 s (bands at 213 k-points) on 4 vCPUs (AMD EPYC).", "r²SCAN+rVV10 single point with band energies (4 atoms, 400 k-points, bands at 320 k-points): 8 s on 16 vCPUs (AMD EPYC).", "BoltzTraP2, band interpolation and Boltzmann transport, 2 runs (4 atoms, 2 bands): 3 s (80 irreducible k-points) and 3 s (213 irreducible k-points) on 4 vCPUs (AMD EPYC).", "Together these used 4.3 vCPU-minutes."]}}